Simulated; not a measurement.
{"material": "amorphous Ge₃₇Te₆₃", "family": "selector and phase-change alloys", "design": {"base": "Te", "second": "Ge", "second_percent": 37, "third": null, "third_percent": 0, "fourth": null, "fourth_percent": 0}, "nominal_atomic_percent": {"Ge": 37.0, "Te": 63.0}, "method": "One cell of this glass, which learned potentials quenched from the melt and DFT then relaxed. One cell's values scatter about the glass's. The melts were cooled under a load, which was chosen to bring six trial glasses near their measured densities. So fast a quench leaves more disorder than a real glass has, and the composition may really crystallise or unmix. VASP then calculated the cells in r²SCAN+rVV10 at one k-point, without spin. A cell counts as relaxed if no force is over 0.15 eV/Å. A learned potential proposes how the ions follow a strain or a field, and directions in which it slides are pinned. That can leave one cell's modulus a fifth too high. The moduli are Voigt's averages, an upper bound. Neighbours are counted within 0.4 Å of the sum of their covalent radii but not across four-membered rings, and their means are over the atoms. The mean bond length averages each kind of bond's median. The formation energy is from the elements' crystals and molecules, whose runs had their own cutoff and k-meshes, with no correction. The electrons' responses are plain r²SCAN's. The spectrum is of independent electrons on a finer mesh, with the empty bands raised by HSE06's shift. Tauc's line is fitted where α is 100,000 to 400,000 per cm. The index is at 1550 nm, from that spectrum alone. The index leaves out the defects' absorption, below the Tauc gap or under 0.25 eV in r²SCAN. A nearly gapless cell's index can be a fifth from the others'.", "check_against_measurements": {"summary": "Against measurements on chalcogenide films and glasses, this method's mean error, and its root-mean-square error in a change, were: density 3% low and 4% (32 cases, and 1 with no value); Young's modulus 14% low and 20% (32 cases); index 7% high and 11% (18 cases); dielectric constant κ 4% high and 24% (8 cases, and 2 with no value); Tauc gap 22% low and 29% (27 cases). Over amorphous materials of all sorts, they were 1% high and 2% for 50 bond lengths, and 1% high and 13% for 53 coordination numbers. Between like materials the Tauc gap did no better than predicting no change. There were too few cases to judge dielectric constant κ. No formation energy or thermal conductivity was compared.", "properties": {"density": {"bar": "met", "least_change_taken_as_resolved": "10%"}, "Young's modulus": {"bar": "missed, with an error in a change of 20%, against a bar of 13% and 44% for predicting no change", "least_change_taken_as_resolved": "22%"}, "refractive index": {"bar": "missed, with an error in a change of 11%, against a bar of 3.5% and 22% for predicting no change", "least_change_taken_as_resolved": "13%"}, "mean bond length": {"bar": "missed, with an error in a change of 2.7% among films, against a bar of 2% and 22% for predicting no change", "least_change_taken_as_resolved": "4%"}, "mean coordination number": {"bar": "missed, with an error in a change of 13% (15% among films), against a bar of 10% and 69% for predicting no change", "least_change_taken_as_resolved": "17%"}}, "failed": {"Tauc gap, between like materials": "an error in a change of 29%, against a bar of 9% and 24% for predicting no change"}}, "atoms_in_the_cell": {"Ge": 37, "Te": 63}, "density_g_per_cm3": 5.337, "youngs_modulus_gpa": 20.614, "mean_coordination": 2.74, "mean_bond_length_angstrom": 2.661, "formation_energy_ev_per_atom": 0.059, "static_dielectric_constant": 24.765, "refractive_index": 4.467, "tauc_gap_ev": 0.476, "bulk_modulus_gpa": 18.267, "shear_modulus_gpa": 7.856, "electronic_dielectric_constant": 14.881, "hse06_gap_between_levels_at_gamma_ev": 0.896, "failures": [], "structure_from_the_learned_potential": {"cubic_cell_side_angstrom": 14.755, "positions_angstrom": {"Ge": [[4.049, 13.554, 5.893], [1.796, 7.368, 9.149], [0.997, 8.169, 3.414], [12.351, 4.056, 1.893], [10.744, 3.38, 5.732], [8.076, 0.984, 13.614], [0.108, 2.85, 11.869], [7.147, 9.839, 5.525], [9.995, 11.126, 7.782], [11.31, 11.534, 10.954], [12.589, 0.424, 12.026], [5.446, 6.034, 9.69], [5.499, 2.333, 3.142], [3.041, 0.442, 8.584], [9.233, 7.053, 5.415], [2.809, 12.78, 11.664], [13.782, 11.221, 4.325], [2.612, 10.317, 11.542], [10.22, 5.835, 9.251], [7.442, 9.466, 9.639], [3.885, 5.518, 2.576], [2.722, 9.169, 0.49], [10.802, 12.105, 14.165], [13.385, 0.448, 3.4], [5.735, 12.023, 13.854], [8.202, 3.867, 12.038], [3.068, 2.722, 9.542], [11.577, 5.9, 11.535], [14.64, 5.763, 9.311], [7.475, 10.569, 0.257], [9.247, 14.53, 6.232], [11.893, 7.656, 2.44], [1.357, 2.867, 2.219], [5.237, 7.495, 7.611], [5.54, 4.1, 14.483], [10.925, 8.649, 13.487], [8.548, 2.149, 8.751]], "Te": [[9.253, 1.54, 4.252], [13.33, 1.799, 5.606], [5.314, 13.447, 11.435], [12.089, 12.944, 3.344], [0.96, 3.611, 8.21], [12.142, 8.94, 11.213], [10.455, 5.042, 3.547], [4.795, 7.841, 14.036], [8.783, 3.291, 14.581], [1.546, 9.964, 9.183], [10.501, 3.341, 10.89], [11.488, 1.476, 1.875], [6.4, 4.874, 2.27], [12.399, 8.986, 4.901], [0.991, 9.295, 13.21], [7.172, 8.262, 1.517], [0.144, 8.024, 5.87], [6.461, 7.007, 5.342], [3.212, 3.54, 4.165], [10.037, 14.35, 12.497], [3.279, 6.502, 11.086], [13.161, 13.087, 0.378], [5.236, 9.881, 12.083], [8.998, 12.355, 1.468], [2.319, 0.732, 6.11], [2.037, 13.697, 13.966], [8.649, 4.511, 7.336], [13.635, 12.745, 12.265], [2.861, 6.67, 6.88], [5.58, 11.012, 3.502], [0.553, 10.518, 2.353], [10.713, 0.577, 8.166], [12.29, 9.733, 0.62], [9.179, 12.024, 5.464], [13.565, 1.758, 9.884], [6.567, 1.833, 11.627], [6.841, 14.483, 0.838], [10.569, 6.134, 13.984], [14.355, 5.459, 11.923], [14.196, 3.962, 3.911], [4.559, 1.698, 0.672], [5.335, 3.647, 8.63], [9.182, 9.017, 3.467], [1.087, 0.2, 2.658], [8.752, 9.973, 12.816], [2.685, 2.438, 12.081], [2.977, 5.268, 0.188], [5.2, 13.747, 8.339], [12.432, 11.544, 8.415], [2.77, 11.411, 5.183], [9.419, 8.538, 7.84], [7.093, 1.225, 6.444], [3.573, 11.886, 0.678], [1.283, 13.706, 9.806], [5.374, 10.055, 7.944], [3.599, 7.933, 3.517], [8.383, 12.026, 9.58], [13.765, 1.794, 13.954], [7.439, 6.334, 11.414], [5.882, 13.735, 4.042], [12.51, 5.638, 7.784], [14.447, 6.537, 1.865], [0.318, 12.301, 6.282]]}}, "structure_relaxed_by_dft": {"cubic_cell_side_angstrom": 14.944, "positions_angstrom": {"Ge": [[4.114, 13.632, 5.87], [1.993, 7.266, 9.113], [1.165, 8.382, 3.394], [12.272, 4.297, 2.222], [10.478, 3.467, 5.65], [8.138, 1.027, 13.758], [14.875, 3.038, 12.092], [7.306, 9.871, 5.65], [10.162, 11.465, 8.008], [11.032, 11.725, 11.287], [12.649, 0.648, 12.429], [5.599, 5.999, 9.755], [5.443, 2.474, 2.896], [3.111, 0.385, 8.621], [9.621, 6.978, 5.544], [2.723, 12.808, 11.699], [14.149, 11.466, 4.366], [2.615, 10.32, 11.546], [10.465, 5.778, 9.375], [7.757, 9.436, 9.784], [3.713, 5.559, 2.246], [2.858, 9.523, 0.426], [11.044, 12.144, 14.688], [13.566, 0.522, 3.522], [6.041, 12.088, 13.617], [8.281, 3.92, 12.149], [3.08, 2.666, 9.662], [11.882, 6.523, 11.473], [0.021, 5.707, 9.244], [7.511, 10.555, 0.589], [9.204, 14.801, 6.391], [12.206, 7.771, 2.617], [0.995, 3.1, 2.225], [5.513, 7.495, 7.686], [5.254, 3.973, 14.416], [10.985, 8.787, 13.934], [8.681, 2.238, 8.984]], "Te": [[9.027, 1.532, 4.342], [13.414, 1.837, 5.746], [5.131, 13.724, 11.637], [12.309, 13.163, 3.557], [0.935, 3.414, 8.311], [12.405, 9.171, 11.71], [9.894, 5.003, 3.44], [4.987, 8.249, 14.285], [8.86, 3.368, 14.668], [1.519, 9.812, 9.222], [10.491, 3.404, 10.825], [11.684, 1.644, 2.018], [6.234, 5.003, 1.911], [12.84, 9.169, 4.994], [1.107, 9.393, 13.358], [8.543, 8.191, 1.535], [0.376, 8.139, 5.894], [6.83, 7.095, 5.378], [3.098, 3.653, 3.955], [10.22, 14.507, 12.905], [3.45, 6.528, 11.134], [13.302, 13.366, 0.572], [5.233, 9.841, 12.07], [9.123, 12.578, 1.595], [2.472, 0.719, 6.095], [1.791, 13.482, 14.049], [8.552, 4.443, 7.356], [13.848, 13.282, 12.689], [3.158, 6.689, 6.838], [5.672, 10.89, 3.621], [0.717, 10.776, 2.344], [10.785, 0.731, 8.188], [12.546, 9.803, 0.819], [9.183, 12.299, 5.739], [13.636, 1.752, 10.183], [6.677, 1.87, 11.718], [6.865, 14.606, 0.676], [10.836, 6.203, 13.913], [14.617, 5.695, 11.867], [14.162, 4.103, 4.245], [4.498, 1.502, 0.52], [5.371, 3.594, 8.719], [9.555, 9.218, 3.875], [1.043, 0.404, 2.638], [8.859, 10.121, 13.185], [2.5, 2.459, 12.207], [2.706, 4.995, 14.88], [5.328, 13.918, 8.262], [12.463, 12.111, 8.889], [2.869, 11.373, 5.54], [9.817, 8.872, 7.976], [6.916, 1.087, 6.438], [3.896, 12.116, 0.381], [1.309, 13.751, 9.726], [5.575, 10.054, 8.166], [3.742, 7.938, 3.304], [8.504, 12.1, 9.947], [13.596, 2.319, 14.26], [7.503, 6.365, 11.563], [6.035, 13.616, 4.084], [12.743, 5.682, 7.861], [14.714, 6.667, 2.027], [0.413, 12.315, 6.496]]}}, "run_times": ["melt and quench on a learned NEP in LAMMPS, and an anneal on PET-MAD-S 1.6, 6 runs (100 atoms): 1,169 to 1,877 s each on 4 vCPUs (AMD EPYC).", "r²SCAN+rVV10 relaxation in VASP, 6 runs (100 atoms): 411 to 1,979 s each on 16 vCPUs (AMD EPYC, Intel Xeon).", "r²SCAN response to a field in VASP, 3 runs (100 atoms): 2,071 to 3,984 s each on 16 vCPUs (AMD EPYC, Intel Xeon).", "r²SCAN+rVV10 force constants in VASP, 3 runs (100 atoms): 583 to 818 s each on 16 vCPUs (AMD EPYC).", "r²SCAN+rVV10 elastic constants in VASP, 6 runs (100 atoms): 784 to 2,289 s each on 16 vCPUs (AMD EPYC, Intel Xeon).", "HSE06 levels in VASP, 4 runs (100 atoms): 196 to 401 s each on 16 vCPUs (AMD EPYC, Intel Xeon).", "r²SCAN optical spectrum in VASP, 4 runs (100 atoms): 448 to 882 s each on 16 vCPUs (AMD EPYC, Intel Xeon).", "r²SCAN response to a field in VASP, with no result: 59 s on 16 vCPUs (Intel Xeon)."]}